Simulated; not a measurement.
{"series": "The ions of WOF4L (L neutral), in the gas", "what_changes": "the ligand L", "about": "These values are gathered from the members' own records, and the series may have further members that aren't given here. A pair of members is compared in the methods that have both. The methods disagree on it if two put it in opposite orders, each by more than any stated margin, and it's otherwise too close to tell if one is within that margin. Signs are counted likewise. A percentage is null where the mean size is within the margin. Agreement between methods doesn't show that they're right.", "quantities": [{"quantity": "the vertical ionisation energy, in eV", "methods_and_checks": ["Single points in PySCF, in a triple-zeta basis with diffuse functions (quadruple zeta for CCSD(T)), on ωB97X-D3(BJ) structures, with a shared spin–orbit shift and, unless the value is vertical, zero-point energy. A member may never have been made. The check that follows covers only the members that are marked as within it. On 24 measured vertical ionisation energies of transition metals' compounds (d⁰ and d¹⁰ halides and oxides, metallocenes and two carbonyls), ωB97M-V is off by a mean of 0.22 eV (2.3%), which passes the limit of 5% that was set beforehand, as do its trends."], "members": [{"member": "WOF4(AsH3) (L = AsH3, arsine)", "ωB97M-V": 11.29, "PBE0-D3(BJ)": 11.16, "r²SCAN-D4": 10.97, "B2GP-PLYP-D3(BJ)": 11.14, "CCSD(T)": 11.26}, {"member": "WOF4(NHMe2) (L = NHMe2, dimethylamine)", "ωB97M-V": 11.12, "PBE0-D3(BJ)": 10.82, "r²SCAN-D4": 10.52, "B2GP-PLYP-D3(BJ)": 10.97}, {"member": "WOF4(OMe2) (L = OMe2, dimethyl ether)", "ωB97M-V": 11.5, "PBE0-D3(BJ)": 11.29, "r²SCAN-D4": 10.97, "B2GP-PLYP-D3(BJ)": 11.51}], "agreement": {"margin": 0.05, "all methods": {"on_each_member's_sign": {"agree": 3, "disagree": 0}, "on_each_pair's_order": {"agree": 2, "disagree": 0, "too_close_to_tell": 1}}, "PBE0-D3(BJ) against ωB97M-V": {"on_each_member's_sign": {"agree": 3, "disagree": 0}, "on_each_pair's_order": {"agree": 3, "disagree": 0}, "mean_difference": -0.213, "mean_absolute_difference_as_percent_of_the_mean_size": 1.9, "mean_absolute_difference_in_changes_between_members_as_percent_of_their_mean_size": 44.7}, "r²SCAN-D4 against ωB97M-V": {"on_each_member's_sign": {"agree": 3, "disagree": 0}, "on_each_pair's_order": {"agree": 2, "disagree": 0, "too_close_to_tell": 1}, "mean_difference": -0.483, "mean_absolute_difference_as_percent_of_the_mean_size": 4.3, "mean_absolute_difference_in_changes_between_members_as_percent_of_their_mean_size": 73.7}, "B2GP-PLYP-D3(BJ) against ωB97M-V": {"on_each_member's_sign": {"agree": 3, "disagree": 0}, "on_each_pair's_order": {"agree": 3, "disagree": 0}, "mean_difference": -0.0967, "mean_absolute_difference_as_percent_of_the_mean_size": 0.9, "mean_absolute_difference_in_changes_between_members_as_percent_of_their_mean_size": 42.1}}}, {"quantity": "the adiabatic ionisation energy, in eV", "methods_and_checks": ["Single points in PySCF, in a triple-zeta basis with diffuse functions (quadruple zeta for CCSD(T)), on ωB97X-D3(BJ) structures, with a shared spin–orbit shift and, unless the value is vertical, zero-point energy. A member may never have been made. Each ion has the lowest form that any start reached. Other isomers weren't searched for, and may lie lower. The check that follows covers only the members that are marked as within it. On 23 measured adiabatic ionisation energies of transition metals' compounds (small oxides, carbonyls, Cp compounds and three monofluorides), ωB97M-V is off by a mean of 0.22 eV (2.9%), which passes the limit of 5% that was set beforehand, as do its trends."], "members": [{"member": "WOF4(AsH3) (L = AsH3, arsine)", "note": "WOF4(AsH3)⁺ has 1 stretched or broken W–As bond (3.90 Å). Without the long bond, its pieces are WOF4 (Hirshfeld charge +0.17) and AsH3 (Hirshfeld charge +0.83). So this value isn't comparable with an intact ion's.", "ωB97M-V": 9.7, "PBE0-D3(BJ)": 9.68, "r²SCAN-D4": 9.66, "B2GP-PLYP-D3(BJ)": 9.73, "CCSD(T)": 9.7}, {"member": "WOF4(NHMe2) (L = NHMe2, dimethylamine)", "note": "WOF4(NHMe2)⁺ has 1 stretched or broken W–N bond (4.27 Å). Without the long bond, its pieces are WOF4 (Hirshfeld charge +0.13) and C2H7N (Hirshfeld charge +0.87). So this value isn't comparable with an intact ion's.", "ωB97M-V": 9.11, "PBE0-D3(BJ)": 8.86, "r²SCAN-D4": 8.81, "B2GP-PLYP-D3(BJ)": 9.12}, {"member": "WOF4(OMe2) (L = OMe2, dimethyl ether)", "note": "WOF4(OMe2)⁺ has 1 stretched or broken W–O bond (4.43 Å). Without the long bond, its pieces are WOF4 (Hirshfeld charge +0.10) and C2H6O (Hirshfeld charge +0.90). So this value isn't comparable with an intact ion's.", "ωB97M-V": 10.41, "PBE0-D3(BJ)": 10.14, "r²SCAN-D4": 10.09, "B2GP-PLYP-D3(BJ)": 10.52}], "agreement": {"margin": 0.05, "all methods": {"on_each_member's_sign": {"agree": 3, "disagree": 0}, "on_each_pair's_order": {"agree": 3, "disagree": 0}}, "PBE0-D3(BJ) against ωB97M-V": {"on_each_member's_sign": {"agree": 3, "disagree": 0}, "on_each_pair's_order": {"agree": 3, "disagree": 0}, "mean_difference": -0.18, "mean_absolute_difference_as_percent_of_the_mean_size": 1.8, "mean_absolute_difference_in_changes_between_members_as_percent_of_their_mean_size": 19.2}, "r²SCAN-D4 against ωB97M-V": {"on_each_member's_sign": {"agree": 3, "disagree": 0}, "on_each_pair's_order": {"agree": 3, "disagree": 0}, "mean_difference": -0.22, "mean_absolute_difference_as_percent_of_the_mean_size": 2.3, "mean_absolute_difference_in_changes_between_members_as_percent_of_their_mean_size": 21.5}, "B2GP-PLYP-D3(BJ) against ωB97M-V": {"on_each_member's_sign": {"agree": 3, "disagree": 0}, "on_each_pair's_order": {"agree": 3, "disagree": 0}, "mean_difference": 0.05, "mean_absolute_difference_as_percent_of_the_mean_size": 0.5, "mean_absolute_difference_in_changes_between_members_as_percent_of_their_mean_size": 7.7}}}, {"quantity": "the adiabatic electron affinity, in eV", "methods_and_checks": ["Single points in PySCF, in a triple-zeta basis with diffuse functions (quadruple zeta for CCSD(T)), on ωB97X-D3(BJ) structures, with a shared spin–orbit shift and, unless the value is vertical, zero-point energy. A member may never have been made. Each ion has the lowest form that any start reached. Other isomers weren't searched for, and may lie lower. The check that follows covers only the members that are marked as within it. On 36 measured adiabatic electron affinities of transition metals' compounds (mostly oxides and carbonyls, with only two halides), ωB97M-V is off by a mean of 0.20 eV (9.8%), which passes the limit of 12% that was set beforehand, as do its trends."], "members": [{"member": "WOF4(AsH3) (L = AsH3, arsine)", "note": "WOF4(AsH3)⁻ has 1 stretched or broken W–As bond (4.12 Å). Without the long bond, its pieces are WOF4 (Hirshfeld charge -0.92) and AsH3 (Hirshfeld charge -0.08). So this value isn't comparable with an intact ion's.", "ωB97M-V": 2.32, "PBE0-D3(BJ)": 2.11, "r²SCAN-D4": 1.89, "B2GP-PLYP-D3(BJ)": 1.98, "CCSD(T)": 2.23}, {"member": "WOF4(NHMe2) (L = NHMe2, dimethylamine)", "ωB97M-V": 1.88, "PBE0-D3(BJ)": 1.66, "r²SCAN-D4": 1.44, "B2GP-PLYP-D3(BJ)": 1.63}, {"member": "WOF4(OMe2) (L = OMe2, dimethyl ether)", "ωB97M-V": 1.91, "PBE0-D3(BJ)": 1.72, "r²SCAN-D4": 1.49, "B2GP-PLYP-D3(BJ)": 1.67}], "agreement": {"margin": 0.05, "all methods": {"on_each_member's_sign": {"agree": 3, "disagree": 0}, "on_each_pair's_order": {"agree": 2, "disagree": 0, "too_close_to_tell": 1}}, "PBE0-D3(BJ) against ωB97M-V": {"on_each_member's_sign": {"agree": 3, "disagree": 0}, "on_each_pair's_order": {"agree": 2, "disagree": 0, "too_close_to_tell": 1}, "mean_difference": -0.207, "mean_absolute_difference_as_percent_of_the_mean_size": 10.1, "mean_absolute_difference_in_changes_between_members_as_percent_of_their_mean_size": 6.8}, "r²SCAN-D4 against ωB97M-V": {"on_each_member's_sign": {"agree": 3, "disagree": 0}, "on_each_pair's_order": {"agree": 2, "disagree": 0, "too_close_to_tell": 1}, "mean_difference": -0.43, "mean_absolute_difference_as_percent_of_the_mean_size": 21.1, "mean_absolute_difference_in_changes_between_members_as_percent_of_their_mean_size": 4.5}, "B2GP-PLYP-D3(BJ) against ωB97M-V": {"on_each_member's_sign": {"agree": 3, "disagree": 0}, "on_each_pair's_order": {"agree": 2, "disagree": 0, "too_close_to_tell": 1}, "mean_difference": -0.277, "mean_absolute_difference_as_percent_of_the_mean_size": 13.6, "mean_absolute_difference_in_changes_between_members_as_percent_of_their_mean_size": 22.7}}}, {"quantity": "the peak of the total cross section for ionisation by electrons, in Å²", "methods_and_checks": ["The binary-encounter-Bethe (BEB) model, on PySCF's Hartree–Fock orbitals with its threshold moved to DFT's ionisation energy, or on G₀W₀'s levels from ωB97X-D3(BJ). Both have core potentials beyond Ne. On 1 measured peak cross section of a transition metal's compound, BEB on Hartree–Fock's levels is off by 0.30 Å² (2.0%), but that is too few to judge."], "members": [{"member": "WOF4(AsH3) (L = AsH3, arsine)", "BEB on Hartree–Fock's levels": 12.2, "BEB on G₀W₀'s levels": 14.7}, {"member": "WOF4(NHMe2) (L = NHMe2, dimethylamine)", "BEB on Hartree–Fock's levels": 15.1, "BEB on G₀W₀'s levels": 18.1}, {"member": "WOF4(OMe2) (L = OMe2, dimethyl ether)", "BEB on Hartree–Fock's levels": 14.5, "BEB on G₀W₀'s levels": 17.4}], "agreement": {"BEB on G₀W₀'s levels against BEB on Hartree–Fock's levels": {"on_each_member's_sign": {"agree": 3, "disagree": 0}, "on_each_pair's_order": {"agree": 3, "disagree": 0}, "mean_difference": 2.8, "mean_absolute_difference_as_percent_of_the_mean_size": 20.1, "mean_absolute_difference_in_changes_between_members_as_percent_of_their_mean_size": 17.2}}}, {"quantity": "the mean static electronic polarisability, in Å³", "methods_and_checks": ["ωB97M-V without its VV10 term, in PySCF, with all electrons in x2c-TZVPPall and diffuse functions. The polarisability is the electronic part alone, from the dipole in small static fields. The check that follows covers only the members that are marked as within it. On 16 measured polarisabilities (of hydrides, halides, three metallocenes and OsO4), ωB97M-V is off by a mean of 0.31 Å³ (3.6%), which passes the limit of 6% that was set beforehand, as do its trends."], "members": [{"member": "WOF4(AsH3) (L = AsH3, arsine)", "ωB97M-V": 11.5}, {"member": "WOF4(NHMe2) (L = NHMe2, dimethylamine)", "ωB97M-V": 11.8}, {"member": "WOF4(OMe2) (L = OMe2, dimethyl ether)", "ωB97M-V": 11.2}]}]}